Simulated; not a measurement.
{"formula": "BaY2Mo4O16", "space_group": "C2/c", "property": "spin–orbit splittings at the band edges", "method": {"name": "r²SCAN with spin–orbit coupling", "program": "dft", "known_error": "In our tests on 11 semiconductors with no atom heavier than tellurium, r²SCAN's split-off energies were typically 5% under the measured ones (in Carrier and Wei, arXiv:cond-mat/0403409), while its gaps are usually too narrow, and its spin splittings have had only one test against measurement (Sakano et al., arXiv:1205.3005)."}, "notes": ["The bands, and so the gap, were made self-consistent with spin–orbit coupling, with no atom moved.", "The crystal has an inversion, which with time reversal keeps every level twofold, so no band's spins are split.", "The remaining notes are on the crystal's structure and ground state.", "In a wide-gap oxide of Ti, V, Nb, Ta, Mo or W, the gap in r²SCAN is typically 0 to 15% below the measured edge of absorption, by our tests."], "structure": {"cell": {"a": 5.221, "b": 12.543, "c": 19.461, "beta": 91.94}, "sites": [["Ba", "4e", 0, 0.0325, 0.25], ["Y", "8f", 0.0026, 0.148, 0.4682], ["Mo", "8f", 0.0017, 0.2573, 0.8528], ["Mo", "8f", 0.013, 0.441, 0.0907], ["O", "8f", 0.1221, 0.4168, 0.3319], ["O", "8f", 0.1311, 0.1361, 0.828], ["O", "8f", 0.1601, 0.3301, 0.0439], ["O", "8f", 0.1718, 0.2387, 0.567], ["O", "8f", 0.2077, 0.3028, 0.7109], ["O", "8f", 0.229, 0.4514, 0.6024], ["O", "8f", 0.238, 0.1508, 0.1323], ["O", "8f", 0.2435, 0.0175, 0.535]], "relaxed_in": "r²SCAN", "starting_structure": "a calculated one from the Materials Project"}, "values": {"r²SCAN_gap_without_the_coupling_eV": 3.67, "r²SCAN_gap_with_the_coupling_eV": 3.67, "valence_top_at": "Γ", "conduction_bottom_at": "Γ", "valence_spin_splitting_meV": 0, "valence_spin_splitting_coefficient_α_eV_Å": 0, "conduction_spin_splitting_meV": 0, "conduction_spin_splitting_coefficient_α_eV_Å": 0}, "ground_state": {"method": "r²SCAN", "program": "dft", "energy_above_hull_meV_per_atom": 0, "magnetic_order": "none"}, "notes_on_the_results": {"notes": ["Without the coupling, neither edge is a threefold level that lies clear of the other bands, so no split-off energy is given."]}, "run_times": {"this_property": ["r²SCAN+SOC single point with band energies (46 atoms, 24 k-points, with a search for the band edges over many further k-points): 1.7 min on 16 vCPUs (Intel Xeon)."]}}